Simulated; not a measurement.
{"formula": "MnScIrO6", "space_group": "P-31c", "property": "magnetic ground state among collinear orders", "method": {"name": "r²SCAN+U (U = 1.7 eV on Mn)", "program": "dft", "known_error": "On oxides and halides with a U in our tests, it told rightly whether a magnet has a net moment or is an antiferromagnet in 158 of 184, missed measured ordered moments by 0.3 μB on average, and gave an order to 10 of 11 that really have none. Its competing phases and elements may have used any of our builds. Put on one zero, their energies agreed within 0.13 meV per atom in nine of ten, but about one magnetic run in fifty ended in another state."}, "notes": ["The moments are spins alone, and a site's is that within a sphere whose radius is about 0.4 of its atom's shortest bond. That holds only a third to three quarters of a 4d or 5d ion's spin.", "The values with spin–orbit coupling rest on a further run, with no atom moved and the spins started along c. All the others leave it out.", "The polarisation is averaged over about 0.1 eV.", "The magnetic orders were compared without spin–orbit coupling, which is strong on Ir, and can change which is lowest."], "caution": "Some of these results are doubtful; see the notes after them.", "structure": {"cell": {"a": 5.023, "c": 8.584}, "sites": [["Mn", "2b", 0, 0, 0], ["Sc", "2c", "1/3", "2/3", 0.25], ["Ir", "2d", "2/3", "1/3", 0.25], ["O", "12i", 0.0177, 0.3372, 0.6223]], "relaxed_in": "r²SCAN+U (U = 1.7 eV on Mn)", "starting_structure": "a calculated one from the Alexandria database"}, "values": {"magnetic_order": "ferrimagnetic", "kind_of_order_is_decided_in_this_method": true, "net_moment_μB_per_formula_unit": 1.0, "magnetisation_T": 0.12, "site_moments_μB": {"Mn": 2.97, "Ir": -0.81, "O": -0.2}, "spin_polarisation_at_fermi_level_percent": 88, "whole_band_gap_of_the_insulating_spin_eV": 2.03, "with_spin_orbit": {"sizes_of_spin_moments_μB": {"Mn": 2.94, "Ir": 0.7, "O": 0.17}, "net_spin_moment_μB_per_formula_unit": 1.3}, "without_it_on_the_same_k_points": {"sizes_of_spin_moments_μB": {"Mn": 2.97, "Ir": 0.81, "O": 0.2}, "net_spin_moment_μB_per_formula_unit": 1.0}, "list_of_orders": [{"order": "parallel spins on Mn with Ir opposed", "energy_meV_per_magnetic_atom": 0}, {"order": "spins opposed in all of the Mn–Mn pairs at 4.29 Å and none at 5.02 Å", "energy_meV_per_magnetic_atom": 32}, {"order": "spins opposed in none of the Mn–Mn pairs at 4.29 Å and 2/3 at 5.02 Å", "energy_meV_per_magnetic_atom": 32}, {"order": "spins opposed in none of the Mn–Mn pairs at 4.29 Å and 1/3 at 5.02 Å", "energy_meV_per_magnetic_atom": 35}]}, "ground_state": {"method": "r²SCAN+U", "program": "dft", "energy_above_hull_meV_per_atom": 159}, "notes_on_the_results": {"notes": ["By their coarse meshes of k-points, the list's energies can be several meV off.", "Spins are opposed in all of the Ir–Mn pairs at 3.61 Å and in none of the Mn–Mn pairs at 4.29 Å.", "This is the lowest state found from 15 collinear starts. The list's distances and energies, per Mn or Ir atom, are from rougher runs with fewer k-points, on the structure relaxed from parallel spins. With the two compared states relaxed and with the full k-points, the best other state whose large spins aren't parallel lies 13.1 meV per Mn or Ir atom higher. The list leaves out further states, from +52 up.", "The best other state, which lay at +32 meV per Mn or Ir atom in the rougher runs, has relaxed into a structure that differs from the ground state's by shifts of up to 0.12 Å. A start with parallel spins that is relaxed from there reaches no clearly lower form.", "The electrons with a U may settle in several states, and this is the lowest that a search found in this cell.", "It is a half-metal, with its gap in the minority spin. The polarisation's average reaches an edge of that gap, so the polarisation isn't a half-metal's 100% in the other spin, and the crystal may only be near one.", "The crystal comes out as a metal with its U, which suits insulators: a U favours moments, and an order of charges or orbitals that would open a gap can be missed."]}}